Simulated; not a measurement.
{"formula": "Ca2N", "space_group": "R-3m", "property": "relaxed structure and ground state", "method": {"name": "r²SCAN+rVV10", "program": "dft", "in_general": "The crystal is relaxed with density functional theory in a plane-wave PAW code, using r²SCAN+rVV10, with spin. That is r²SCAN, a meta-GGA functional, with the nonlocal rVV10 term for dispersion forces. DFT starts from a learned potential's guess (PET-MAD or PET-OMat) where that lies near the starting structure, and from the starting structure too where the guess goes far. A few collinear magnetic orders are tried wherever a moment survives, and the relaxation keeps the starting symmetry unless such an order lowers it. All this is at 0 K, for perfectly ordered crystals, without zero-point energy, spin–orbit coupling or a Hubbard U."}, "values": {"volume_Å3_per_atom": 23.68, "density_g_per_cm3": 2.2, "formation_energy_eV_per_atom": -0.931, "cohesive_energy_eV_per_atom": 4.01, "band_gap_eV": 0.0, "magnetic_order": "none"}, "structure": {"cell": {"a": 3.58, "c": 19.207}, "sites": [["Ca", "6c", 0, 0, 0.2685], ["N", "3a", 0, 0, 0]], "relaxed_in": "r²SCAN+rVV10", "starting_structure": "a measured one from the Crystallography Open Database", "before_relaxation": {"space_group": "R-3m", "cell": {"a": 3.627, "c": 18.972}, "sites": [["Ca", "6c", 0, 0, 0.2663], ["N", "3a", 0, 0, 0]]}}, "measured": ["Measured at 298 K: a = 3.627 Å and c = 18.972 Å (Baker et al., Acta Crystallographica E, 2001; COD 2200084). The relaxed volume is 1.4% smaller. In the measured cell, the relaxed fractional coordinates put every atom within 0.05 Å of its measured place."], "notes_on_the_results": {"notes": ["Relaxed Ca₂N: space group R-3m, 3 atoms in the primitive cell, 23.68 Å³ per atom, 2.20 g/cm³", "Neighbours: Ca has 3 N at 2.41 Å [CaN₃, with angles of 96°]. N has 6 Ca at 2.41 Å [NCa₆ octahedron, angles 84 to 96°]. The shortest Ca–Ca distance is 3.24 Å.", "The strongest bonds, judged by their lengths, form layers, and the shortest contact between those is Ca–Ca at 4.42 Å.", "Formation energy: −0.931 eV per atom, from fcc Ca (space group Fm-3m) and N₂ molecules.", "Magnetism: no moments survive from a start with parallel spins. The first, coarse run had moments, which died in the relaxation.", "Band gap (r²SCAN+rVV10): none, so it is a metal. The density of states at the Fermi level, averaged over about 0.1 eV, is 0.27 per eV per atom."]}, "run_times": {"this_calculation": ["r²SCAN+rVV10 single point, 3 runs (3 atoms): from 4 s (196 k-points, spin-polarised) to 5 s (500 k-points, light settings) on 4 vCPUs (Intel Xeon), summing to 13 s.", "r²SCAN+rVV10 relaxation, 2 runs (3 atoms, 5 steps): 8 s (578 k-points, spin-polarised) and 24 s (3,200 k-points) on 4 vCPUs.", "r²SCAN+rVV10 single point with band energies (3 atoms, 722 k-points, bands at 300 k-points): 6 s on 4 vCPUs (AMD EPYC 9R45).", "Together these used 3.4 vCPU-minutes."]}}